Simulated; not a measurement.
{"formula": "BN", "space_group": "P6_3/mmc", "property": "point defect", "of": {"defect": "interstitial Zn"}, "method": {"name": "HSE06 supercell at one k-point, with the atoms relaxed from where r²SCAN+rVV10 left them after a search in PBEsol, and corrected for its size, with r²SCAN+rVV10's changes of energy in a larger supercell of 200 atoms", "program": "VASP 6.6.1, with our DFT code for the band gap and the permittivities, and pydefect 0.10.1 for the correction", "known_error": "This sort of defect wasn't checked systematically, but donors' levels deeper than 0.1 eV were 0.3 eV from measured ones on average, and anion vacancies' 0.5 eV; those tests had no larger supercell and no relaxation in the hybrid. This method failed a later check on impurities of many sorts, though it would have passed without the cases in Ge. It missed 11 of 52 measured levels, and we allowed at most a fifth. With each missed one put at a band edge, it was off by 17% of the gap on average, and a guess of mid-gap by 24%. That leaves out 54 more, which it hadn't settled or hadn't been run for. Of the 33 in hosts other than Ge it missed 2, and was off by 9%, against that guess's 24%."}, "notes": ["Charges from +2 to −2 were calculated, in a supercell of 96 atoms whose images lie 9.9 Å apart. There, at one mean-value k-point, away from Γ, VASP relaxed eight defect structures with PBEsol, and then, with r²SCAN+rVV10, the best at each charge that the defect held. A relaxation stops, often at its first step in the second functional, once it is predicted to gain under 4 meV more in the first or 8 meV in the second, and that gain is counted. One that runs out of steps may have up to 50 meV left. The size correction (after Kumagai and Oba) uses a static permittivity of 3.2 to 6.3 by axis.", "Each charge's spin was chosen at a k-point that splits degenerate levels, and in PBEsol unless another came close there, so a higher one may be the true one. Only its likeliest places were calculated, so a lower one may have been missed. Only the nearest neighbours are listed, so longer bonds may be left out.", "The remaining notes are on the crystal's structure and ground state.", "The gap in r²SCAN+rVV10 is typically 20 to 30% too narrow, by our tests."], "caution": "Some of these results are doubtful; see the notes after them.", "values": {"host_band_gap_eV": 5.52, "stable_charges": [2, 1, 0, -1], "transition_levels": [{"charges": "+2/+1", "above_valence_band_eV": 2.33, "below_conduction_band_eV": 3.19}, {"charges": "+1/0", "above_valence_band_eV": 2.93, "below_conduction_band_eV": 2.59}, {"charges": "0/-1", "above_valence_band_eV": 5.37, "below_conduction_band_eV": 0.15}], "capture_of_a_carrier": {"charge_before": 0, "captures": "hole", "zero_phonon_line_eV": 2.93, "relaxation_energy_eV": 0.65, "mean_phonon_energy_meV": 79, "huang_rhys_factor": 8.2, "classical_barrier_to_nonradiative_capture_eV": 2.01, "emission_peak_if_radiative_eV": 2.28, "emission_width_at_300_K_eV": 0.56}}, "structure": {"cell": {"a": 2.501, "c": 6.526}, "sites": [["B", "2c", "1/3", "2/3", 0.25], ["N", "2d", "1/3", "2/3", 0.75]], "relaxed_in": "r²SCAN+rVV10", "starting_structure": "a measured one from the Crystallography Open Database"}, "ground_state": {"method": "r²SCAN+rVV10", "program": "our DFT code", "energy_above_hull_meV_per_atom": 0, "magnetic_order": "none"}, "notes_on_the_results": {"notes": ["VASP then relaxed the perfect cell and five of the defect's structures in HSE06, on the same lattice but without dispersion forces. The perfect cell's atoms hardly moved. The valence-band top is the perfect cell's highest level, moved by r²SCAN's step from its k-point to the true top, and the gap of 5.5 eV is HSE06's by our DFT code.", "With r²SCAN+rVV10, VASP also relaxed the states that are stable or nearly so in a larger supercell, of 200 atoms whose images lie 12.5 Å apart, and corrected them likewise. That changed their energies by 0.00 eV at +2, −0.06 eV at +1, −0.09 eV at 0 and −0.10 eV at −1. HSE06 wasn't run in that cell, and its energies at those charges are given the same changes.", "As the Fermi level rises through the gap, the defect's charge goes from +2 to +1, then 0, then −1. (+2/+1) lies 2.33 eV above the valence-band top and 3.19 eV below the conduction-band bottom. (+1/0) lies 2.93 eV above the valence-band top and 2.59 eV below the conduction-band bottom. (0/−1) lies 5.37 eV above the valence-band top and 0.15 eV below the conduction-band bottom.", "Counting from the valence-band top, the study from r²SCAN+rVV10's energies, in the same gap, has (+2/+1) at 2.17 eV; (+1/0) at 2.75 eV; (0/−1) at 5.27 eV.", "At a charge of +2, it has 6 N at 2.24 to 2.26 Å and 6 B at 2.36 Å. At a charge of +1, with one unpaired electron and 60% of the atoms' spin on one Zn, it has 6 N at 2.46 Å and 6 B at 2.48 Å. At a charge of 0, it has 6 B at 2.50 to 2.61 Å and 6 N at 2.58 to 2.65 Å. At a charge of −1, with one unpaired electron and 63% of the atoms' spin on two B and one Zn, it has 6 B at 2.20 to 2.58 Å and 6 N at 2.59 Å.", "The defect's own relaxation in HSE06 gained 0.01 eV at +2, 0.00 eV at +1, 0.01 eV at 0, 0.02 eV at −1 and 0.03 eV at −2.", "At a charge of 0 the defect can capture a hole from the valence-band top, which frees 2.93 eV. The atoms then move, by 2.4 amu^½ Å in mass-weighted distance, and give 0.65 eV to phonons, so the emission peaks at 2.28 eV. Of that relaxation, 0.14 eV is the correction for the cell's size, mostly for the ions' polarisation beyond it. The motion and its forces are only those within the cell. By the forces that set off that motion, the phonons' mean energy is 79 meV, and so the Huang–Rhys factor is 8.2. That makes the band 0.53 eV wide at half its height in the cold, and 0.56 eV at 300 K. The two states' parabolas cross 2.0 eV up, which is the classical barrier to capture without light. Any error in HSE06's gap passes into these energies. Stiff modes rule the phonons' mean energy, so the Huang–Rhys factor is a lower bound. In our one test, HSE06 put the emission of C in GaN 0.6 eV too low.", "HSE06 often makes so wide a gap too narrow, by a few tenths of an eV or, in the widest, by over 2 eV, so levels may lie further from one edge or both than is given, and one just inside the true gap may be missed.", "The functionals r²SCAN+rVV10, HSE06 and DD-RSH-CAM agree that this defect can turn positive (a donor level) or negative (an acceptor level), and that it is stable at a charge of +2, +1, 0 and −1. A level counts here however deep it is, and needn't dope the crystal. Of the levels that can be compared, (+2/+1) differs most: r²SCAN+rVV10, HSE06 and DD-RSH-CAM put it 39%, 42% and 47% of the way up their gaps, and differ by 8% of the gap. These results aren't independent: each hybrid starts from r²SCAN+rVV10's structures and spins and tries no other charge, and r²SCAN+rVV10 takes HSE06's band edges.", "Across a series of dopants between the atoms in this crystal, r²SCAN+rVV10, HSE06 and DD-RSH-CAM agree on the trend of the levels that all three give as values. Among 7 dopants, 41 pairs of those levels have the same charges and lie at least 5% of the gap apart in some functional, and all three put 41 of these pairs in the same order. That leaves out any level that one of them doesn't settle, on which they may agree less. On whether a dopant can turn positive, negative, both or neither anywhere in the gap, they agree for 7 of the 7 whose stable charges all three give."]}, "run_times": {"this_property": ["Our DFT code, r²SCAN single point, 2 runs (4 atoms): 3 s (324 k-points) and 7 s (1,350 k-points) on 4 vCPUs.", "Our DFT code, r²SCAN single point with band energies, 4 runs (4 atoms): from 2 s (720 k-points, bands at 4 k-points) to 4 s (324 k-points, bands at 140 k-points) on 4 vCPUs, summing to 12 s.", "Our DFT code, HSE06 single point with band energies (4 atoms, 192 k-points, bands at 6 k-points): 12 s on 16 vCPUs (AMD EPYC).", "Our DFT code, r²SCAN DFPT Γ-point phonons, permittivity and Born charges with their ground state (4 atoms, 324 k-points, further k-points of its own for the field's response): 8 s on 4 vCPUs (Intel Xeon 6975P-C).", "pydefect, finite-size charge corrections, 20 runs: 2 to 4 s each on 4 vCPUs, summing to 47 s.", "Its runs, timed or not, include those on the perfect crystal, and the semilocal search for the defect's structures."]}}